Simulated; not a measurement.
{"formula": "Sr2CaReO6", "space_group": "P2_1/c", "property": "electric field gradients and quadrupole couplings", "method": {"name": "r²SCAN", "program": "dft", "known_error": "In our tests on 74 crystals, none a known magnet or with a U, 83 quadrupole couplings lay typically 10% from the measured ones, but small ones can be far off, and in four salts with nearly degenerate d orbitals Fe's Mössbauer splittings were mostly 1.6 to 3 times too large."}, "notes": ["The gradients are for atoms at rest. Vzz is the tensor's principal value of largest size. A coupling is the size of eQVzz/h, for the isotope's tabulated quadrupole moment Q (Stone, IAEA, INDC(NDS)-0833, 2021). A site's number counts its element's sites in the structure's order. The gradients are calculated with harder PAW data than usual, which can change the gradients at elements other than Re by about a tenth.", "Spin–orbit coupling is left out, which can move the gradients at and beside Re. In our tests it moved some heavy elements' by next to nothing, and Bi's in Bi₂Se₃ by over half.", "The gradients are those of the magnetic state, whose order, uneven filling of the orbitals or slight distortion can give a site a gradient or an asymmetry that the structure's symmetry forbids. Where it makes a site's atoms differ, the largest is given. An NQR line leaves out the hyperfine field of that order, which would split it.", "The remaining notes are on the crystal's structure and ground state.", "Without a U, r²SCAN can turn an insulating oxide or halide with moments into a metal.", "The magnetic orders were compared without spin–orbit coupling, which is strong on Re, and can change which is lowest.", "r²SCAN can give a metal moments that are too large, or that the real one lacks, and can choose the wrong order."], "caution": "Some of these results are doubtful; see the notes after them.", "structure": {"cell": {"a": 5.739, "b": 5.842, "c": 9.964, "beta": 124.56}, "sites": [["Sr", "4e", 0.2581, 0.0428, 0.751], ["Ca", "2a", 0, 0, 0], ["Re", "2d", 0.5, 0, 0.5], ["O", "4e", 0.1949, 0.0229, 0.272], ["O", "4e", 0.267, 0.6831, 0.0347], ["O", "4e", 0.3607, 0.2283, 0.0451]], "relaxed_in": "r²SCAN", "starting_structure": "a calculated one from the Materials Project"}, "values": {"sites": {"Sr": {"Vzz_1e21_V_per_m2": -4.53, "asymmetry": 0.37, "isotope": "87Sr", "quadrupole_coupling_size_MHz": 33.4, "highest_NQR_line_MHz": 5.5}, "Ca": {"Vzz_1e21_V_per_m2": 0.92, "asymmetry": 0.58, "isotope": "43Ca", "quadrupole_coupling_size_MHz": 0.906, "highest_NQR_line_MHz": 0.187}, "Re": {"Vzz_1e21_V_per_m2": 18.9, "asymmetry": 0.58, "Vzz_axis": "at 32° to its shortest bond (to O)", "isotope": "187Re", "quadrupole_coupling_size_MHz": 888, "highest_NQR_line_MHz": 252}, "O1": {"Vzz_1e21_V_per_m2": 2.58, "asymmetry": 0.97, "isotope": "17O", "quadrupole_coupling_size_MHz": 1.6, "highest_NQR_line_MHz": 0.425}, "O2": {"Vzz_1e21_V_per_m2": -1.16, "asymmetry": 0.51, "isotope": "17O", "quadrupole_coupling_size_MHz": 0.718, "highest_NQR_line_MHz": 0.206}, "O3": {"Vzz_1e21_V_per_m2": -2.83, "asymmetry": 0.93, "isotope": "17O", "quadrupole_coupling_size_MHz": 1.75, "highest_NQR_line_MHz": 0.469}}}, "ground_state": {"method": "r²SCAN", "program": "dft", "energy_above_hull_meV_per_atom": 0, "magnetic_order": "ferromagnetic", "kind_of_order_is_decided_in_this_method": false}, "notes_on_the_results": {"notes": ["By Löwdin's projections, Re's d orbitals hold 4.61 electrons, and dxy + dx²−y² − (dxz + dyz)/2 − dz² is +0.38, with z along the axis of Vzz. These counts move charge from anions to cations, so they compare only between sites with like neighbours, and to about 0.03 electron. A positive imbalance makes Vzz more positive, but uneven p orbitals, which aren't counted, often outweigh it.", "At Sr, Ca, O1, O2 and O3, a coarser mesh of k-points may change the gradient by up to a quarter, or by 0.04 × 10²¹ V/m² where it is small.", "Where the asymmetry is near 1, Vzz's sign and axis say little.", "The remaining notes are on the crystal's structure and ground state.", "The magnetic order is undecided, since the lowest states are too close to rank with confidence.", "Spin–orbit coupling takes the ground state's density of states at the Fermi level from 0.12 to 0.15 per eV per atom."]}, "run_times": {"this_property": ["r²SCAN single point with electric field gradients, 2 runs (20 atoms, spin-polarised, 800 eV cutoff): 3.7 min (336 k-points) and 5.8 min (672 k-points) on 16 vCPUs (AMD EPYC).", "r²SCAN single point (20 atoms, 336 k-points, spin-polarised): 70 s on 16 vCPUs (AMD EPYC).", "Together these used 2.8 vCPU-hours."]}}